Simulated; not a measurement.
{"material": "amorphous SiO₂/largely crystalline HfO₂ with an oxide layer of 75% Lu and 25% Ge", "family": "dipole layers between amorphous silica and largely crystalline hafnia", "design": {"dopant": "Ge", "codopant": "Lu", "share": 75}, "added_cations_1e14_per_cm2": {"Ge": 1.81, "Lu": 5.44}, "method": "Learned potentials made this structure. NEP89 quenched the two films, and PET-MAD relaxed them, and then, with every mass set to 25 u, melted the middle of the stack at 5000 K, held it at 3200 K for 4.5 ps, cooled it to 1400 K in 9 ps and then to 100 K, and relaxed it. r²SCAN at 500 eV (PAW, Γ point, dipole correction) then relaxed it for up to 12 steps, towards 0.12 eV/Å. Atoms tagged 0 stayed where the potentials put them, and those tagged 2 moved as one body. The undoped stacks' and crystalline oxides' values were calculated beforehand in the DFT code, with the same PAW files. A threshold shift is the vacuum step of a blank, which is the same stack with a layer of HfO₂, less this stack's.", "check_against_measurements": "This method missed its check: for six elements, differences between mean shifts were 0.32 V off, where 0.25 was allowed and predicting no change gives 0.44. That supports a large change's direction, and not its size. The other quantities are unchecked. No measured shift was compared for Ge. No measured shift was compared for Lu.", "limits": "There is no silicon channel, gate metal or fixed charge, and the layer was put at the interface by hand. The potentials have no explicit long-range electrostatics. PET-MAD's energies favour large dipoles more than r²SCAN's do, so it probably exaggerates differences between layers. The slab's free faces can set its gap. The melt's height is fixed by an assumed volume for each oxide, which the added thickness mostly repeats.", "note": "This is one small glass. Its step scatters from glass to glass by 0.6 to 1.2 V, depending on the layer, so only the mean of many is a prediction. A state's shares are as the DFT code divides it among the atoms, and another division would give other shares.", "zero_of_the_shifts": "The blank only adds HfO₂ to HfO₂, which should shift nothing, yet its vacuum step lies 0.26 ± 0.05 V from that of the stack with no layer, for an unknown cause. So the zero of these shifts is unsure by about that much, and those from the blank were mostly more negative than the measured ones. This layer's mean shift is negative from the blank and positive from the stack with no layer, so the calculation doesn't show which way it moves a threshold.", "threshold_shift_of_all_cells_V": {"mean": -0.256, "standard_error": 0.082, "cells": 127, "mean_from_the_stack_with_no_layer": 0.015}, "r2SCAN": {"vacuum_step_hafnia_less_silica_eV": -0.68, "slab_gap_eV": 3.485, "highest_filled_state_shares": {"O": 0.96, "Si": 0.0, "Hf": 0.04, "Ge": 0.0, "Lu": 0.0}, "lowest_empty_state_shares": {"O": 0.59, "Si": 0.01, "Hf": 0.19, "Ge": 0.1, "Lu": 0.11}, "threshold_shift_V": -1.142, "largest_force_left_eV_per_angstrom": 0.081, "dopants": {"Ge": {"effective_coordination_number": 4.34, "oxygen_bond_angstrom": 1.791, "share_of_its_oxygens_on_Si": 0.33, "share_of_its_oxygens_on_Hf": 0.78}, "Lu": {"effective_coordination_number": 5.14, "oxygen_bond_angstrom": 2.205, "share_of_its_oxygens_on_Si": 0.41, "share_of_its_oxygens_on_Hf": 0.66}}, "Si_O_Si_bridges": 41, "oxygens_on_one_Si": 14, "O_O_bonds": 0}, "structure_from_the_learned_potentials": {"cell_angstrom": [10.5, 10.5, 29.0], "elements": "O O Si O O O O O O Si Si Si Si O O Si O Si O O O Si Si O O Si O O Si O O O O Si O Si Si O O Si O O O O O O O O Si O O O Si O O O O Si Si Si Si O Si Si O O O O O Si O O Hf O O Hf O Hf Hf O O O Hf Hf O O Hf O Hf O Hf O O O Hf O Hf O O O O O Hf O O O O O O O O O O O O O O O O Hf O O Hf Hf O O O Hf O O Hf Hf O O O Hf O O Hf Hf O Hf Hf Hf O O O O O O Ge Ge O O Lu Lu Lu O Lu Lu Lu O O O O", "tags": "110010010100100011101110111010101001111001101001011001010110000100111010212121212121211122222212111112212222111211112111111211222211222212212122111111111111111111111", "positions_angstrom": [[1.527, 4.361, 14.782], [4.439, 8.576, 9.874], [0.344, 5.976, 6.164], [9.718, 9.804, 5.353], [0.923, 2.552, 10.42], [4.152, 6.838, 7.851], [7.251, 0.693, 5.237], [0.486, 6.44, 9.914], [0.529, 8.757, 7.471], [7.0, 0.064, 11.292], [0.458, 9.596, 8.843], [3.5, 6.407, 6.424], [5.62, 6.265, 12.555], [6.832, 5.11, 6.714], [0.654, 3.058, 7.896], [5.507, 4.121, 6.583], [7.069, 10.265, 9.714], [10.106, 7.566, 10.63], [7.822, 5.729, 9.028], [6.113, 8.684, 7.857], [2.959, 2.058, 8.719], [4.029, 3.268, 9.259], [7.894, 5.622, 10.616], [4.323, 5.068, 5.967], [0.512, 8.19, 11.888], [1.515, 9.395, 11.432], [4.659, 2.694, 10.627], [5.189, 3.599, 8.091], [1.364, 2.019, 8.869], [5.562, 2.706, 5.711], [8.626, 3.901, 15.577], [8.28, 10.356, 7.44], [7.093, 1.718, 11.421], [6.818, 10.139, 8.124], [4.544, 0.043, 5.321], [0.569, 1.838, 11.881], [6.708, 7.529, 15.118], [5.919, 7.219, 16.461], [9.752, 8.89, 9.704], [5.759, 1.071, 5.874], [3.595, 9.379, 7.471], [6.437, 5.814, 11.262], [8.357, 4.086, 10.916], [9.48, 6.137, 7.094], [1.603, 2.357, 12.966], [8.721, 3.647, 7.444], [3.735, 7.748, 5.462], [1.739, 9.342, 9.828], [0.486, 8.895, 5.837], [10.436, 4.759, 12.504], [8.755, 6.867, 11.204], [1.92, 6.02, 6.642], [4.563, 8.34, 8.275], [9.523, 2.117, 12.295], [1.916, 9.595, 5.392], [3.066, 4.508, 9.633], [0.292, 7.362, 5.268], [4.444, 8.949, 11.436], [8.146, 2.875, 11.947], [8.717, 0.44, 5.969], [3.476, 9.358, 5.843], [0.119, 4.393, 5.685], [10.071, 3.192, 6.68], [0.705, 5.364, 13.735], [9.642, 1.796, 5.967], [0.574, 0.648, 8.467], [0.709, 0.244, 11.789], [7.251, 3.345, 13.235], [6.465, 6.485, 13.907], [8.234, 5.179, 7.581], [8.044, 9.902, 12.295], [5.866, 0.78, 7.47], [6.72, 5.937, 22.236], [8.32, 7.579, 15.342], [4.971, 7.05, 21.945], [6.46, 7.04, 18.442], [6.719, 4.564, 23.708], [5.032, 4.519, 19.754], [1.473, 3.273, 23.336], [3.594, 8.674, 16.078], [3.222, 4.564, 23.707], [6.575, 0.673, 20.044], [8.472, 8.524, 23.332], [1.359, 5.047, 19.355], [1.474, 9.779, 21.75], [2.52, 5.211, 17.698], [1.906, 2.253, 14.982], [9.649, 9.702, 19.057], [3.22, 5.937, 22.234], [3.221, 9.814, 23.708], [10.221, 0.69, 22.232], [10.221, 4.567, 23.709], [3.221, 2.123, 23.763], [6.721, 7.373, 23.761], [2.599, 1.704, 18.615], [1.473, 4.528, 21.753], [10.005, 6.987, 16.525], [6.948, 8.574, 19.654], [1.431, 7.54, 17.08], [5.074, 5.482, 17.95], [6.161, 2.853, 16.637], [8.469, 4.528, 21.754], [8.472, 3.273, 23.336], [10.348, 6.41, 20.042], [10.221, 2.125, 23.76], [3.22, 7.373, 23.759], [4.971, 1.802, 21.946], [10.221, 7.376, 23.76], [5.448, 10.195, 11.745], [1.474, 0.175, 17.688], [10.241, 9.235, 15.886], [8.47, 9.778, 21.748], [2.432, 0.296, 14.886], [8.524, 7.24, 18.057], [6.69, 3.429, 19.687], [8.337, 0.739, 15.546], [8.471, 7.053, 21.945], [3.178, 5.546, 20.142], [6.52, 5.95, 20.089], [6.654, 1.985, 18.51], [3.45, 0.455, 19.948], [8.681, 2.287, 17.911], [7.329, 2.396, 15.103], [6.721, 0.688, 22.236], [3.89, 5.76, 15.435], [4.327, 2.878, 18.735], [10.22, 9.816, 23.702], [1.472, 8.523, 23.332], [4.971, 9.775, 21.751], [1.473, 1.805, 21.945], [8.961, 8.141, 19.89], [1.748, 9.432, 16.2], [4.972, 4.526, 21.751], [6.722, 2.123, 23.762], [6.722, 9.814, 23.707], [4.972, 8.521, 23.335], [0.292, 2.27, 16.289], [8.471, 1.804, 21.945], [3.221, 0.688, 22.237], [3.566, 6.894, 17.154], [1.471, 7.053, 21.944], [5.146, 9.801, 19.563], [10.22, 5.939, 22.237], [4.972, 3.272, 23.334], [3.055, 2.132, 16.671], [4.566, 8.016, 18.644], [1.295, 3.053, 19.181], [4.824, 7.627, 12.283], [2.169, 5.805, 12.912], [2.998, 9.374, 12.052], [3.29, 4.952, 14.015], [9.649, 3.51, 16.908], [3.757, 3.25, 14.392], [10.272, 5.036, 17.517], [9.766, 0.432, 17.366], [8.534, 9.536, 14.296], [5.169, 2.656, 12.598], [6.411, 9.094, 14.722], [4.897, 10.385, 15.624], [1.453, 4.919, 10.843], [4.255, 3.868, 16.691], [0.103, 6.487, 14.7], [5.729, 1.376, 14.304], [4.66, 4.956, 12.807], [5.425, 0.246, 17.713]]}, "structure_after_r2SCAN": {"cell_angstrom": [10.5, 10.5, 29.0], "elements": "O O Si O O O O O O Si Si Si Si O O Si O Si O O O Si Si O O Si O O Si O O O O Si O Si Si O O Si O O O O O O O O Si O O O Si O O O O Si Si Si Si O Si Si O O O O O Si O O Hf O O Hf O Hf Hf O O O Hf Hf O O Hf O Hf O Hf O O O Hf O Hf O O O O O Hf O O O O O O O O O O O O O O O O Hf O O Hf Hf O O O Hf O O Hf Hf O O O Hf O O Hf Hf O Hf Hf Hf O O O O O O Ge Ge O O Lu Lu Lu O Lu Lu Lu O O O O", "tags": "110010010100100011101110111010101001111001101001011001010110000100111010212121212121211122222212111112212222111211112111111211222211222212212122111111111111111111111", "positions_angstrom": [[1.723, 4.391, 14.722], [4.454, 8.576, 9.869], [0.344, 5.976, 6.164], [9.718, 9.804, 5.353], [0.983, 2.511, 10.402], [4.152, 6.838, 7.851], [7.251, 0.693, 5.237], [0.53, 6.471, 9.873], [0.529, 8.757, 7.471], [7.07, 0.094, 11.268], [0.458, 9.596, 8.843], [3.5, 6.407, 6.424], [5.769, 6.29, 12.519], [6.832, 5.11, 6.714], [0.654, 3.058, 7.896], [5.507, 4.121, 6.583], [7.096, 10.272, 9.696], [10.156, 7.577, 10.623], [7.852, 5.767, 9.011], [6.113, 8.684, 7.857], [2.98, 2.031, 8.668], [4.048, 3.223, 9.24], [7.998, 5.612, 10.587], [4.323, 5.068, 5.967], [0.562, 8.193, 11.881], [1.582, 9.386, 11.424], [4.691, 2.646, 10.594], [5.189, 3.599, 8.091], [1.387, 2.008, 8.845], [5.562, 2.706, 5.711], [8.966, 3.902, 15.377], [8.28, 10.356, 7.44], [7.201, 1.753, 11.359], [6.818, 10.139, 8.124], [4.544, 0.043, 5.321], [0.678, 1.83, 11.881], [6.955, 7.599, 15.018], [6.164, 7.295, 16.359], [9.763, 8.896, 9.711], [5.759, 1.071, 5.874], [3.595, 9.379, 7.471], [6.544, 5.76, 11.231], [8.519, 4.077, 10.802], [9.48, 6.137, 7.094], [1.739, 2.367, 12.926], [8.721, 3.647, 7.444], [3.735, 7.748, 5.462], [1.754, 9.352, 9.816], [0.486, 8.895, 5.837], [10.554, 4.712, 12.48], [8.831, 6.852, 11.212], [1.92, 6.02, 6.642], [4.563, 8.34, 8.275], [9.626, 2.111, 12.283], [1.916, 9.595, 5.392], [3.089, 4.464, 9.601], [0.292, 7.362, 5.268], [4.526, 8.959, 11.425], [8.284, 2.896, 11.866], [8.717, 0.44, 5.969], [3.476, 9.358, 5.843], [0.119, 4.393, 5.685], [10.071, 3.192, 6.68], [0.844, 5.353, 13.68], [9.642, 1.796, 5.967], [0.574, 0.648, 8.467], [0.792, 0.227, 11.847], [7.416, 3.441, 13.132], [6.673, 6.54, 13.822], [8.234, 5.179, 7.581], [8.164, 9.945, 12.215], [5.866, 0.78, 7.47], [7.108, 6.043, 22.101], [8.562, 7.634, 15.253], [5.36, 7.157, 21.81], [6.775, 7.124, 18.328], [7.107, 4.67, 23.573], [5.397, 4.592, 19.628], [1.861, 3.38, 23.201], [3.881, 8.734, 15.997], [3.61, 4.671, 23.572], [6.934, 0.75, 19.902], [8.86, 8.63, 23.197], [1.731, 5.1, 19.269], [1.862, 9.885, 21.615], [2.84, 5.249, 17.584], [2.184, 2.258, 14.916], [9.976, 9.761, 18.913], [3.608, 6.043, 22.099], [3.609, 9.92, 23.573], [10.609, 0.797, 22.097], [10.609, 4.673, 23.574], [3.61, 2.23, 23.628], [7.11, 7.48, 23.626], [2.959, 1.742, 18.495], [1.861, 4.634, 21.618], [10.281, 7.03, 16.447], [7.283, 8.65, 19.543], [1.709, 7.579, 16.965], [5.405, 5.549, 17.825], [6.481, 2.955, 16.496], [8.858, 4.635, 21.618], [8.86, 3.379, 23.201], [10.72, 6.497, 19.906], [10.61, 2.232, 23.625], [3.608, 7.479, 23.624], [5.36, 1.908, 21.811], [10.61, 7.483, 23.625], [5.526, 10.207, 11.728], [1.791, 0.23, 17.568], [10.522, 9.31, 15.756], [8.858, 9.884, 21.613], [2.72, 0.321, 14.78], [8.83, 7.306, 17.952], [7.05, 3.504, 19.569], [8.609, 0.788, 15.418], [8.859, 7.159, 21.81], [3.554, 5.644, 20.004], [6.871, 6.027, 19.956], [6.934, 2.075, 18.389], [3.81, 0.534, 19.844], [8.972, 2.358, 17.769], [7.602, 2.443, 14.97], [7.109, 0.794, 22.101], [4.116, 5.84, 15.324], [4.698, 2.934, 18.609], [10.609, 9.923, 23.567], [1.86, 8.63, 23.197], [5.359, 9.881, 21.616], [1.861, 1.911, 21.81], [9.296, 8.211, 19.772], [2.026, 9.46, 16.1], [5.36, 4.632, 21.616], [7.11, 2.23, 23.627], [7.11, 9.921, 23.572], [5.36, 8.627, 23.2], [0.599, 2.314, 16.216], [8.859, 1.911, 21.81], [3.609, 0.794, 22.102], [3.881, 6.962, 17.068], [1.859, 7.16, 21.809], [5.5, 9.87, 19.458], [10.608, 6.045, 22.102], [5.36, 3.379, 23.199], [3.409, 2.152, 16.554], [4.891, 8.099, 18.544], [1.692, 3.105, 19.071], [4.961, 7.642, 12.244], [2.28, 5.819, 12.829], [3.066, 9.337, 12.036], [3.42, 5.012, 13.961], [9.93, 3.564, 16.77], [3.942, 3.308, 14.315], [10.531, 5.092, 17.376], [10.072, 0.497, 17.232], [8.812, 9.571, 14.183], [5.32, 2.738, 12.549], [6.663, 9.159, 14.618], [5.142, 10.461, 15.529], [1.49, 4.923, 10.796], [4.559, 3.94, 16.573], [0.289, 6.517, 14.609], [5.964, 1.447, 14.2], [4.79, 5.007, 12.762], [5.705, 0.32, 17.601]]}, "run_times": ["melt and quench of 2 cells with the learned potential PET-MAD, 64 runs (165 atoms): 2,014 to 6,081 s each on 4 vCPUs (AMD EPYC, Intel Xeon).", "r²SCAN relaxation, 128 runs (165 atoms): 111 to 1,196 s each on 16 vCPUs (AMD EPYC, Intel Xeon).", "HSE06 single point, 4 runs (165 atoms): 721 to 975 s each on 16 vCPUs (AMD EPYC, Intel Xeon)."]}